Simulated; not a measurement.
{"formula": "FePt9Al2", "space_group": "P4/mmm", "property": "plasma frequency and Fermi velocity", "method": {"name": "r²SCAN", "program": "The DFT code and BoltzTraP2 26.3.1", "known_error": "In our tests on 28 metals, its plasma frequencies missed the measured ones by 13% in the median and were mostly too high, most of all in the magnets Fe and FeSn, at 1.7 and 2.6 times the measured."}, "notes": ["BoltzTraP2 interpolated the bands from 4920 irreducible k-points. The sums over the Fermi surface are at 300 K, without spin–orbit coupling. The plasma frequency is Drude's, unscreened. All electrons are taken to have one mean free path λ, which isn't calculated. Correlations that make electrons heavier are left out.", "These are the figures of the magnetic order that is given, and can change much with that order.", "The remaining notes are on the crystal's structure and ground state.", "r²SCAN puts the magnetic metals Cr, Fe and Co too low in energy beside many of their compounds, so one that has been made can seem unstable, most of all where that element is among its competing phases.", "r²SCAN can give a metal moments that are too large, or that the real one lacks, and can choose the wrong order."], "values": {"plasma_frequency_eV": 3.89, "rms_fermi_velocity_1e5_m_per_s": 3.59, "resistivity_times_mean_free_path_1e-16_ohm_m2": 12.6, "lowest_plasma_frequency_eV": 3.63, "highest_plasma_frequency_eV": 4.01, "resistivity_times_mean_free_path_along_best_axis_1e-16_ohm_m2": 11.8, "resistivity_times_mean_free_path_along_worst_axis_1e-16_ohm_m2": 14.4}, "structure": {"cell": {"a": 3.886, "c": 11.677}, "sites": [["Fe", "1a", 0, 0, 0], ["Pt", "1c", 0.5, 0.5, 0], ["Pt", "2e", 0, 0.5, 0.5], ["Pt", "2h", 0.5, 0.5, 0.3337], ["Pt", "4i", 0, 0.5, 0.1667], ["Al", "2g", 0, 0, 0.3334]], "relaxed_in": "r²SCAN", "starting_structure": "a calculated one from the Alexandria database"}, "ground_state": {"method": "r²SCAN", "program": "dft", "energy_above_hull_meV_per_atom": 10, "magnetic_order": "antiferromagnetic"}, "notes_on_the_results": {"notes": ["The plasma frequency is 4.01 eV in the ab plane and 3.63 along c, with a root mean square of 3.89. On their own k-mesh, these sums have 0.66 states per eV and atom at the Fermi level.", "The resistivity times λ is 11.8 × 10⁻¹⁶ Ω m² in the ab plane and 14.4 along c, with a harmonic mean of 12.6."]}, "run_times": {"this_property": ["r²SCAN single point with band energies, 41 runs (24 atoms, 320 k-points, spin-polarised): from 56 s (bands at 49 k-points) to 2.9 min (bands at 273 k-points) on 16 vCPUs (AMD EPYC), summing to 92 min.", "BoltzTraP2, band interpolation and Boltzmann transport, 5 runs (24 atoms, 26 bands): from 4 s (49 irreducible k-points) to 39 s (1,865 irreducible k-points) on 4 vCPUs, summing to 73 s.", "BoltzTraP2, band interpolation and Boltzmann transport (24 atoms, 26 bands, 4,920 irreducible k-points): 2.2 min on 32 vCPUs (AMD EPYC).", "Together these used 26 vCPU-hours."]}}